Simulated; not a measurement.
{"formula": "Cs2ZnSn3Se8", "space_group": "P2_12_12_1", "property": "the gap and the moments in a hybrid functional", "method": {"name": "a hybrid functional, starting from the crystal as relaxed in r²SCAN+rVV10", "program": "dft", "settings": {"hybrid": "r2SCAN0"}, "run_in": "r²SCAN0", "as_run": ["The DFT code calculated the crystal as relaxed in r²SCAN+rVV10, with no atom moved, in r²SCAN0, which has 25% exact exchange at every range, with the rest of exchange and correlation from r²SCAN."], "in_general": "Bands and any moments are made self-consistent in the hybrid from the ground state's magnetic order, with atoms held and without spin–orbit coupling. The less a crystal screens, the more exact exchange it needs. In our tests against 125 nonmagnetic solids' measured gaps, HSE06 was mostly nearer where PBE0 gave under 5 eV, which averaged 0.5 too wide. PBE0 was nearer above. Beyond 6.5 eV both fell short. The DFT code gives the levels and the moments, and our own scripts find the band edges among them."}, "notes": ["The DFT code calculated the crystal as relaxed in r²SCAN+rVV10, with no atom moved, in r²SCAN0, which has 25% exact exchange at every range, with the rest of exchange and correlation from r²SCAN."], "structure": {"cell": {"a": 7.833, "b": 12.569, "c": 18.417}, "sites": [["Cs", "4a", 0.2215, 0.1821, 0.1565], ["Cs", "4a", 0.2492, 0.1228, 0.5523], ["Zn", "4a", 0.0129, 1.0004, 0.3454], ["Sn", "4a", 0.002, 0.4875, 0.651], ["Sn", "4a", 0.224, 0.429, 0.9853], ["Sn", "4a", 0.2419, 0.4444, 0.3201], ["Se", "4a", 0.0085, 0.121, 0.9564], ["Se", "4a", 0.012, 0.1213, 0.7421], ["Se", "4a", 0.0341, 0.8904, 0.2342], ["Se", "4a", 0.0405, 0.8777, 0.4496], ["Se", "4a", 0.232, 0.622, 0.1564], ["Se", "4a", 0.2292, 0.3577, 0.8545], ["Se", "4a", 0.2397, 0.6273, 0.9516], ["Se", "4a", 0.2469, 0.1319, 0.3507]], "relaxed_in": "r²SCAN+rVV10", "starting_structure": "a measured one from the Crystallography Open Database"}, "values": {"band_gap_by_r²SCAN0_in_eV": 2.88}, "notes_on_the_results": {"notes": ["Band gap (r²SCAN0): 2.88 eV, direct, at Γ. r²SCAN+rVV10's own gap is 1.51 eV, and direct."]}, "run_times": {"this_calculation": ["r²SCAN0 single point (56 atoms, 4 k-points): 78 s on 32 vCPUs (AMD EPYC)."]}}